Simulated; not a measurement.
{"formula": "PtSnSe", "space_group": "Pca2_1", "property": "spin–orbit splittings at the band edges", "method": {"name": "r²SCAN with spin–orbit coupling", "program": "dft", "known_error": "In our tests on 11 semiconductors with no atom heavier than tellurium, r²SCAN's split-off energies were typically 5% under the measured ones (in Carrier and Wei, arXiv:cond-mat/0403409), while its gaps are usually too narrow, and its spin splittings have had only one test against measurement (Sakano et al., arXiv:1205.3005)."}, "notes": ["The bands, and so the gap, were made self-consistent with spin–orbit coupling, with no atom moved.", "Coordinates of k are in the reciprocal axes of the conventional cell."], "caution": "The crystal's structure or ground state is in some doubt; see the notes after the results.", "values": {"r²SCAN_gap_without_the_coupling_eV": 0.44, "r²SCAN_gap_with_the_coupling_eV": 0.44, "valence_top_at": "near k = (0.34, 0.32, 0)", "conduction_bottom_at": "near k = (0.41, 0.5, 0.39)", "valence_spin_splitting_meV": 40, "conduction_spin_splitting_meV": 67}, "structure": {"cell": {"a": 6.319, "b": 6.335, "c": 6.297}, "sites": [["Pt", "4a", 0.0009, 0.2457, 0], ["Sn", "4a", 0.1207, 0.6276, 0.1201], ["Se", "4a", 0.1223, 0.1286, 0.3783]], "relaxed_in": "r²SCAN", "starting_structure": "a calculated one from the Materials Cloud three-dimensional crystals database, as copied in the data set Massive Atomic Diversity"}, "ground_state": {"method": "r²SCAN", "program": "dft", "energy_above_hull_meV_per_atom": 0, "magnetic_order": "none"}, "notes_on_the_results": {"notes": ["Without the coupling, neither edge is a threefold level that lies clear of the other bands, so no split-off energy is given.", "Spins at the valence edge: the band's two branches lie 40 meV apart. The edge is a valley away from the k-points at which time reversal makes them meet, so it has no linear coefficient. Of such points the band comes nearest to the edge at the zone-boundary point k = (0.5, 0.5, 0), 204 meV lower, near which its branches part by 2αk, with α of 1.26 eV Å along [1 0 0], 0.41 along [0 0 1], and next to nothing at right angles to both.", "Spins at the conduction edge: the band's two branches lie 67 meV apart. The edge lies 0.141 Å⁻¹ from the zone-boundary point k = (0.5, 0.5, 0.5), where time reversal makes them meet, and 449 meV lower than the band there. That is more than the splitting, so the edge has been moved by something else, and no linear coefficient describes it.", "The remaining notes are on the crystal's structure and ground state.", "In r²SCAN, a gap as narrow as this crystal's is often half the real one, or less."]}, "run_times": {"this_property": ["r²SCAN+SOC single point with band energies (12 atoms, 54 k-points, with a search for the band edges over many further k-points): 71 s on 16 vCPUs (AMD EPYC)."]}}